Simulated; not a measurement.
{"series": "Fluorite oxides with 4 Ta on cation sites and 1 cation vacancy, in a cell of 32 formula units, stress-free", "what_changes": "the host", "about": "These values are gathered from the members' own records, and the series may have further members that aren't given here. A pair of members is compared in the methods that have both. The methods disagree on it if two put it in opposite orders, each by more than any stated margin, and it's otherwise too close to tell if one is within that margin. Signs are counted likewise. A percentage is null where the mean size is within the margin. Agreement between methods doesn't show that they're right.", "quantities": [{"quantity": "the monoclinic (P2₁/c) phase's energy over the polar phase's, in meV per formula unit", "methods_and_checks": ["DFT, from structures that the learned potential PET-MAD proposed. Each semilocal functional has its own relaxations, and any other method is a single point on those of r²SCAN+rVV10. The nearest checks against measurements follow, for r²SCAN+rVV10. The tetragonal phase's energy over the monoclinic's at 0 K, against the heats of that change in hot HfO2 and ZrO2: 28% too high on 2 values (mark 30%); the change is 98% off. This missed our marks. Whether the dopants with which one lab found a high remanent polarisation (Y, La, Sr, Ba, Nd, Sm and Er) favour polar over monoclinic HfO2, at 6.25%, more than those with a low one (Al, Ga, In, Mg, Co and Ni): 42 of 42 pairs go the right way. This met our marks. The order within either group wasn't tested. Which way HfO2's phases move with more Y, Sr, Ba, Mg or Ce, against experiment: 5 of 6 go the right way. This met our marks. The wrong one is Mg's."], "members": [{"member": "HfO2", "r²SCAN+rVV10": -50.6, "r²SCAN": -67.7, "PBEsol": -65.9, "LDA": -53.0, "HSE06": -75.5}, {"member": "ZrO2", "r²SCAN+rVV10": -36.5, "r²SCAN": -52.2, "PBEsol": -53.6, "LDA": -39.3, "HSE06": -63.7}], "agreement": {"margin": 2.0, "all methods": {"on_each_member's_sign": {"agree": 2, "disagree": 0}, "on_each_pair's_order": {"agree": 1, "disagree": 0}}, "r²SCAN against r²SCAN+rVV10": {"on_each_member's_sign": {"agree": 2, "disagree": 0}, "on_each_pair's_order": {"agree": 1, "disagree": 0}, "mean_difference": -16.4, "mean_absolute_difference_as_percent_of_the_mean_size": 37.7, "mean_absolute_difference_in_changes_between_members_as_percent_of_their_mean_size": 9.9}, "PBEsol against r²SCAN+rVV10": {"on_each_member's_sign": {"agree": 2, "disagree": 0}, "on_each_pair's_order": {"agree": 1, "disagree": 0}, "mean_difference": -16.2, "mean_absolute_difference_as_percent_of_the_mean_size": 37.2, "mean_absolute_difference_in_changes_between_members_as_percent_of_their_mean_size": 12.8}, "LDA against r²SCAN+rVV10": {"on_each_member's_sign": {"agree": 2, "disagree": 0}, "on_each_pair's_order": {"agree": 1, "disagree": 0}, "mean_difference": -2.6, "mean_absolute_difference_as_percent_of_the_mean_size": 6.0, "mean_absolute_difference_in_changes_between_members_as_percent_of_their_mean_size": 2.8}, "HSE06 against r²SCAN+rVV10": {"on_each_member's_sign": {"agree": 2, "disagree": 0}, "on_each_pair's_order": {"agree": 1, "disagree": 0}, "mean_difference": -26.1, "mean_absolute_difference_as_percent_of_the_mean_size": 59.8, "mean_absolute_difference_in_changes_between_members_as_percent_of_their_mean_size": 16.3}}}, {"quantity": "the tetragonal (P4₂/nmc) phase's energy over the polar phase's, in meV per formula unit", "methods_and_checks": ["DFT, from structures that the learned potential PET-MAD proposed. Each semilocal functional has its own relaxations, and any other method is a single point on those of r²SCAN+rVV10. The nearest checks against measurements follow, for r²SCAN+rVV10. The tetragonal phase's energy over the monoclinic's at 0 K, against the heats of that change in hot HfO2 and ZrO2: 28% too high on 2 values (mark 30%); the change is 98% off. This missed our marks. Whether the dopants with which one lab found a high remanent polarisation (Y, La, Sr, Ba, Nd, Sm and Er) favour polar over monoclinic HfO2, at 6.25%, more than those with a low one (Al, Ga, In, Mg, Co and Ni): 42 of 42 pairs go the right way. This met our marks. The order within either group wasn't tested. Which way HfO2's phases move with more Y, Sr, Ba, Mg or Ce, against experiment: 5 of 6 go the right way. This met our marks. The wrong one is Mg's."], "members": [{"member": "HfO2", "note": "Its own record lists a doubt. The cell that is listed as tetragonal is so only on average. It has distorted with the cell's own period, and only 52% of the Hf and Zr that could have eight bonds keep them. An undistorted tetragonal phase would lie higher.", "r²SCAN+rVV10": 48.4, "r²SCAN": 44.9, "PBEsol": 43.4, "LDA": 43.2, "HSE06": 39.1}, {"member": "ZrO2", "r²SCAN+rVV10": 21.5, "r²SCAN": 20.8, "PBEsol": 21.6, "LDA": 13.1, "HSE06": 21.1}], "agreement": {"margin": 2.0, "all methods": {"on_each_member's_sign": {"agree": 2, "disagree": 0}, "on_each_pair's_order": {"agree": 1, "disagree": 0}}, "r²SCAN against r²SCAN+rVV10": {"on_each_member's_sign": {"agree": 2, "disagree": 0}, "on_each_pair's_order": {"agree": 1, "disagree": 0}, "mean_difference": -2.1, "mean_absolute_difference_as_percent_of_the_mean_size": 6.0, "mean_absolute_difference_in_changes_between_members_as_percent_of_their_mean_size": 10.4}, "PBEsol against r²SCAN+rVV10": {"on_each_member's_sign": {"agree": 2, "disagree": 0}, "on_each_pair's_order": {"agree": 1, "disagree": 0}, "mean_difference": -2.45, "mean_absolute_difference_as_percent_of_the_mean_size": 7.3, "mean_absolute_difference_in_changes_between_members_as_percent_of_their_mean_size": 19.0}, "LDA against r²SCAN+rVV10": {"on_each_member's_sign": {"agree": 2, "disagree": 0}, "on_each_pair's_order": {"agree": 1, "disagree": 0}, "mean_difference": -6.8, "mean_absolute_difference_as_percent_of_the_mean_size": 19.5, "mean_absolute_difference_in_changes_between_members_as_percent_of_their_mean_size": 11.9}, "HSE06 against r²SCAN+rVV10": {"on_each_member's_sign": {"agree": 2, "disagree": 0}, "on_each_pair's_order": {"agree": 1, "disagree": 0}, "mean_difference": -4.85, "mean_absolute_difference_as_percent_of_the_mean_size": 13.9, "mean_absolute_difference_in_changes_between_members_as_percent_of_their_mean_size": 33.1}}}, {"quantity": "the polar phase's gap, in eV", "methods_and_checks": ["DFT, from structures that the learned potential PET-MAD proposed. Each semilocal functional has its own relaxations, and any other method is a single point on those of r²SCAN+rVV10. The gap counts a defect's level. The nearest checks against measurements follow. The HSE06 gap, against a film of Hf0.5Zr0.5O2: 6% too high on 1 value (mark 10%). This met our marks."], "members": [{"member": "HfO2", "r²SCAN+rVV10": 4.02, "r²SCAN": 4.05, "PBEsol": 3.54, "LDA": 3.51, "HSE06": 5.16}, {"member": "ZrO2", "r²SCAN+rVV10": 3.87, "r²SCAN": 3.89, "PBEsol": 3.39, "LDA": 3.38, "HSE06": 4.96}], "agreement": {"margin": 0.03, "all methods": {"on_each_member's_sign": {"agree": 2, "disagree": 0}, "on_each_pair's_order": {"agree": 1, "disagree": 0}}, "r²SCAN against r²SCAN+rVV10": {"on_each_member's_sign": {"agree": 2, "disagree": 0}, "on_each_pair's_order": {"agree": 1, "disagree": 0}, "mean_difference": 0.025, "mean_absolute_difference_as_percent_of_the_mean_size": 0.6, "mean_absolute_difference_in_changes_between_members_as_percent_of_their_mean_size": 6.7}, "PBEsol against r²SCAN+rVV10": {"on_each_member's_sign": {"agree": 2, "disagree": 0}, "on_each_pair's_order": {"agree": 1, "disagree": 0}, "mean_difference": -0.48, "mean_absolute_difference_as_percent_of_the_mean_size": 12.2, "mean_absolute_difference_in_changes_between_members_as_percent_of_their_mean_size": 0.0}, "LDA against r²SCAN+rVV10": {"on_each_member's_sign": {"agree": 2, "disagree": 0}, "on_each_pair's_order": {"agree": 1, "disagree": 0}, "mean_difference": -0.5, "mean_absolute_difference_as_percent_of_the_mean_size": 12.7, "mean_absolute_difference_in_changes_between_members_as_percent_of_their_mean_size": 13.3}, "HSE06 against r²SCAN+rVV10": {"on_each_member's_sign": {"agree": 2, "disagree": 0}, "on_each_pair's_order": {"agree": 1, "disagree": 0}, "mean_difference": 1.12, "mean_absolute_difference_as_percent_of_the_mean_size": 28.3, "mean_absolute_difference_in_changes_between_members_as_percent_of_their_mean_size": 33.3}}}, {"quantity": "the barrier to uniform reversal by the tetragonal structure, in meV per formula unit", "methods_and_checks": ["DFT, from structures that the learned potential PET-MAD proposed. Each semilocal functional has its own relaxations, and any other method is a single point on those of r²SCAN+rVV10. A barrier is its top over the starting state, so it leaves out the larger climb from any lower structure on the way. Barriers have no measured values. The nearest checks against measurements follow, for r²SCAN+rVV10. The steepest slope of a uniform reversal's energy against its polarisation, on the route where it's least, against the coercive fields along c of (111) HfO2 films with Ce, Y or Zr: 7.7 times as large on 5 values (mark 50%). This missed our marks. Films switch by nuclei and moving walls."], "members": [{"member": "HfO2", "r²SCAN+rVV10": 74.9, "r²SCAN": 70.2, "PBEsol": 70.3, "LDA": 71.9, "HSE06": 65.2}, {"member": "ZrO2", "r²SCAN+rVV10": 42.3, "r²SCAN": 38.4, "PBEsol": 42.4, "LDA": 42.2, "HSE06": 35.5}], "agreement": {"margin": 2.0, "all methods": {"on_each_member's_sign": {"agree": 2, "disagree": 0}, "on_each_pair's_order": {"agree": 1, "disagree": 0}}, "r²SCAN against r²SCAN+rVV10": {"on_each_member's_sign": {"agree": 2, "disagree": 0}, "on_each_pair's_order": {"agree": 1, "disagree": 0}, "mean_difference": -4.3, "mean_absolute_difference_as_percent_of_the_mean_size": 7.3, "mean_absolute_difference_in_changes_between_members_as_percent_of_their_mean_size": 2.5}, "PBEsol against r²SCAN+rVV10": {"on_each_member's_sign": {"agree": 2, "disagree": 0}, "on_each_pair's_order": {"agree": 1, "disagree": 0}, "mean_difference": -2.25, "mean_absolute_difference_as_percent_of_the_mean_size": 4.0, "mean_absolute_difference_in_changes_between_members_as_percent_of_their_mean_size": 14.4}, "LDA against r²SCAN+rVV10": {"on_each_member's_sign": {"agree": 2, "disagree": 0}, "on_each_pair's_order": {"agree": 1, "disagree": 0}, "mean_difference": -1.55, "mean_absolute_difference_as_percent_of_the_mean_size": 2.6, "mean_absolute_difference_in_changes_between_members_as_percent_of_their_mean_size": 8.9}, "HSE06 against r²SCAN+rVV10": {"on_each_member's_sign": {"agree": 2, "disagree": 0}, "on_each_pair's_order": {"agree": 1, "disagree": 0}, "mean_difference": -8.25, "mean_absolute_difference_as_percent_of_the_mean_size": 14.1, "mean_absolute_difference_in_changes_between_members_as_percent_of_their_mean_size": 8.9}}}, {"quantity": "the barrier to uniform reversal across the cation planes, in meV per formula unit", "methods_and_checks": ["DFT, from structures that the learned potential PET-MAD proposed. Each semilocal functional has its own relaxations, and any other method is a single point on those of r²SCAN+rVV10. A barrier is its top over the starting state, so it leaves out the larger climb from any lower structure on the way. Barriers have no measured values. The nearest checks against measurements follow, for r²SCAN+rVV10. The steepest slope of a uniform reversal's energy against its polarisation, on the route where it's least, against the coercive fields along c of (111) HfO2 films with Ce, Y or Zr: 7.7 times as large on 5 values (mark 50%). This missed our marks. Films switch by nuclei and moving walls."], "members": [{"member": "HfO2", "r²SCAN+rVV10": 162.3, "r²SCAN": 174.1, "PBEsol": 161.0, "LDA": 157.9, "HSE06": 188.4}, {"member": "ZrO2", "r²SCAN+rVV10": 125.3, "r²SCAN": 135.8, "PBEsol": 128.1, "LDA": 125.7, "HSE06": 154.4}], "agreement": {"margin": 2.0, "all methods": {"on_each_member's_sign": {"agree": 2, "disagree": 0}, "on_each_pair's_order": {"agree": 1, "disagree": 0}}, "r²SCAN against r²SCAN+rVV10": {"on_each_member's_sign": {"agree": 2, "disagree": 0}, "on_each_pair's_order": {"agree": 1, "disagree": 0}, "mean_difference": 11.1, "mean_absolute_difference_as_percent_of_the_mean_size": 7.8, "mean_absolute_difference_in_changes_between_members_as_percent_of_their_mean_size": 3.5}, "PBEsol against r²SCAN+rVV10": {"on_each_member's_sign": {"agree": 2, "disagree": 0}, "on_each_pair's_order": {"agree": 1, "disagree": 0}, "mean_difference": 0.75, "mean_absolute_difference_as_percent_of_the_mean_size": 1.4, "mean_absolute_difference_in_changes_between_members_as_percent_of_their_mean_size": 11.1}, "LDA against r²SCAN+rVV10": {"on_each_member's_sign": {"agree": 2, "disagree": 0}, "on_each_pair's_order": {"agree": 1, "disagree": 0}, "mean_difference": -2.0, "mean_absolute_difference_as_percent_of_the_mean_size": 1.7, "mean_absolute_difference_in_changes_between_members_as_percent_of_their_mean_size": 13.0}, "HSE06 against r²SCAN+rVV10": {"on_each_member's_sign": {"agree": 2, "disagree": 0}, "on_each_pair's_order": {"agree": 1, "disagree": 0}, "mean_difference": 27.6, "mean_absolute_difference_as_percent_of_the_mean_size": 19.2, "mean_absolute_difference_in_changes_between_members_as_percent_of_their_mean_size": 8.1}}}, {"quantity": "the barrier on the lowest free path found, in meV per formula unit", "methods_and_checks": ["DFT, from structures that the learned potential PET-MAD proposed. Each semilocal functional has its own relaxations, and any other method is a single point on those of r²SCAN+rVV10. A barrier is its top over the starting state, so it leaves out the larger climb from any lower structure on the way. On a free path the rows of atoms needn't reverse in step, so its barrier depends on the cell's size. The main method is r²SCAN+rVV10. The other methods have only the saddle that is highest in the main one. Barriers have no measured values. The nearest checks against measurements follow, for r²SCAN+rVV10. The steepest slope of a uniform reversal's energy against its polarisation, on the route where it's least, against the coercive fields along c of (111) HfO2 films with Ce, Y or Zr: 7.7 times as large on 5 values (mark 50%). This missed our marks. Films switch by nuclei and moving walls."], "members": [{"member": "HfO2", "note": "Its own record lists a doubt. In r²SCAN no saddle was found near the free path's top, so it has no value there.", "r²SCAN+rVV10": 53.6, "PBEsol": 49.3, "LDA": 50.8}, {"member": "ZrO2", "note": "Its own record lists a doubt. In r²SCAN no saddle was found near the free path's top, so it has no value there.", "r²SCAN+rVV10": 29.6, "PBEsol": 31.6, "LDA": 30.5, "HSE06": 23.1}]}, {"quantity": "the polarisation that reverses by the tetragonal structure, in μC/cm²", "methods_and_checks": ["DFT, from structures that the learned potential PET-MAD proposed. Each semilocal functional has its own relaxations, and any other method is a single point on those of r²SCAN+rVV10. The nearest checks against measurements follow, for r²SCAN+rVV10. The polarisation by the tetragonal route, against spontaneous ones inferred from Y-doped HfO2 films: 12% off on 3 values (mark 20%). This met our marks. That polarisation, against √3 times the remanent one of (111) HfO2 films with Ce, Y or Zr: 2.1 times as large on 5 values (mark 20%); the changes are 46% off; 2 of 2 go the right way. This missed our marks. A remanent value counts only the part of a film that is polar and switches."], "members": [{"member": "HfO2", "r²SCAN+rVV10": 56.1, "r²SCAN": 53.3, "PBEsol": 56.3, "LDA": 59.7}, {"member": "ZrO2", "r²SCAN+rVV10": 55.2, "r²SCAN": 52.5, "PBEsol": 55.8, "LDA": 58.4}], "agreement": {"margin": 0.3, "all methods": {"on_each_member's_sign": {"agree": 2, "disagree": 0}, "on_each_pair's_order": {"agree": 1, "disagree": 0}}, "r²SCAN against r²SCAN+rVV10": {"on_each_member's_sign": {"agree": 2, "disagree": 0}, "on_each_pair's_order": {"agree": 1, "disagree": 0}, "mean_difference": -2.75, "mean_absolute_difference_as_percent_of_the_mean_size": 4.9, "mean_absolute_difference_in_changes_between_members_as_percent_of_their_mean_size": 11.1}, "PBEsol against r²SCAN+rVV10": {"on_each_member's_sign": {"agree": 2, "disagree": 0}, "on_each_pair's_order": {"agree": 1, "disagree": 0}, "mean_difference": 0.4, "mean_absolute_difference_as_percent_of_the_mean_size": 0.7, "mean_absolute_difference_in_changes_between_members_as_percent_of_their_mean_size": 44.4}, "LDA against r²SCAN+rVV10": {"on_each_member's_sign": {"agree": 2, "disagree": 0}, "on_each_pair's_order": {"agree": 1, "disagree": 0}, "mean_difference": 3.4, "mean_absolute_difference_as_percent_of_the_mean_size": 6.1, "mean_absolute_difference_in_changes_between_members_as_percent_of_their_mean_size": 44.4}}}, {"quantity": "the polarisation that reverses across the cation planes, in μC/cm²", "methods_and_checks": ["DFT, from structures that the learned potential PET-MAD proposed. Each semilocal functional has its own relaxations, and any other method is a single point on those of r²SCAN+rVV10. The nearest checks against measurements follow, for r²SCAN+rVV10. The polarisation by the tetragonal route, against spontaneous ones inferred from Y-doped HfO2 films: 12% off on 3 values (mark 20%). This met our marks. That polarisation, against √3 times the remanent one of (111) HfO2 films with Ce, Y or Zr: 2.1 times as large on 5 values (mark 20%); the changes are 46% off; 2 of 2 go the right way. This missed our marks. A remanent value counts only the part of a film that is polar and switches."], "members": [{"member": "HfO2", "r²SCAN+rVV10": 67.8, "r²SCAN": 69.6, "PBEsol": 67.6, "LDA": 66.5}, {"member": "ZrO2", "r²SCAN+rVV10": 66.3, "r²SCAN": 68.3, "PBEsol": 66.2, "LDA": 65.5}], "agreement": {"margin": 0.3, "all methods": {"on_each_member's_sign": {"agree": 2, "disagree": 0}, "on_each_pair's_order": {"agree": 1, "disagree": 0}}, "r²SCAN against r²SCAN+rVV10": {"on_each_member's_sign": {"agree": 2, "disagree": 0}, "on_each_pair's_order": {"agree": 1, "disagree": 0}, "mean_difference": 1.9, "mean_absolute_difference_as_percent_of_the_mean_size": 2.8, "mean_absolute_difference_in_changes_between_members_as_percent_of_their_mean_size": 13.3}, "PBEsol against r²SCAN+rVV10": {"on_each_member's_sign": {"agree": 2, "disagree": 0}, "on_each_pair's_order": {"agree": 1, "disagree": 0}, "mean_difference": -0.15, "mean_absolute_difference_as_percent_of_the_mean_size": 0.2, "mean_absolute_difference_in_changes_between_members_as_percent_of_their_mean_size": 6.7}, "LDA against r²SCAN+rVV10": {"on_each_member's_sign": {"agree": 2, "disagree": 0}, "on_each_pair's_order": {"agree": 1, "disagree": 0}, "mean_difference": -1.05, "mean_absolute_difference_as_percent_of_the_mean_size": 1.6, "mean_absolute_difference_in_changes_between_members_as_percent_of_their_mean_size": 33.3}}}]}